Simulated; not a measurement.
{"material": "amorphous SiO₂/largely crystalline HfO₂ with an oxide layer of 50% B and 50% Zr", "family": "dipole layers between amorphous silica and largely crystalline hafnia", "design": {"dopant": "B", "codopant": "Zr", "share": 50}, "added_cations_1e14_per_cm2": {"B": 3.63, "Zr": 3.63}, "method": "Learned potentials made this structure. NEP89 quenched the two films, and PET-MAD relaxed them, and then, with every mass set to 25 u, melted the middle of the stack at 5000 K, held it at 3200 K for 4.5 ps, cooled it to 1400 K in 9 ps and then to 100 K, and relaxed it. r²SCAN at 500 eV (PAW, Γ point, dipole correction) then relaxed it for up to 12 steps, towards 0.12 eV/Å. Atoms tagged 0 stayed where the potentials put them, and those tagged 2 moved as one body. The undoped stacks' and crystalline oxides' values were calculated beforehand in the DFT code, with the same PAW files. A threshold shift is the vacuum step of a blank, which is the same stack with a layer of HfO₂, less this stack's.", "check_against_measurements": "This method missed its check: for six elements, differences between mean shifts were 0.32 V off, where 0.25 was allowed and predicting no change gives 0.44. That supports a large change's direction, and not its size. The other quantities are unchecked. No measured shift was compared for B. No measured shift was compared for Zr.", "limits": "There is no silicon channel, gate metal or fixed charge, and the layer was put at the interface by hand. The potentials have no explicit long-range electrostatics. PET-MAD's energies favour large dipoles more than r²SCAN's do, so it probably exaggerates differences between layers. The slab's free faces can set its gap. The melt's height is fixed by an assumed volume for each oxide, which the added thickness mostly repeats.", "note": "This is one small glass. Its step scatters from glass to glass by 0.6 to 1.2 V, depending on the layer, so only the mean of many is a prediction. A state's shares are as the DFT code divides it among the atoms, and another division would give other shares.", "zero_of_the_shifts": "The blank only adds HfO₂ to HfO₂, which should shift nothing, yet its vacuum step lies 0.26 ± 0.05 V from that of the stack with no layer, for an unknown cause. So the zero of these shifts is unsure by about that much, and those from the blank were mostly more negative than the measured ones. This layer's mean shift is negative from the blank and positive from the stack with no layer, so the calculation doesn't show which way it moves a threshold.", "threshold_shift_of_all_cells_V": {"mean": -0.126, "standard_error": 0.064, "cells": 127, "mean_from_the_stack_with_no_layer": 0.138}, "r2SCAN": {"vacuum_step_hafnia_less_silica_eV": -2.174, "slab_gap_eV": 3.058, "highest_filled_state_shares": {"Si": 0.02, "O": 0.96, "Hf": 0.01, "B": 0.0, "Zr": 0.0}, "lowest_empty_state_shares": {"Si": 0.0, "O": 0.44, "Hf": 0.56, "B": 0.0, "Zr": 0.0}, "threshold_shift_V": 0.927, "largest_force_left_eV_per_angstrom": 0.11, "dopants": {"B": {"effective_coordination_number": 3.2, "oxygen_bond_angstrom": 1.397, "share_of_its_oxygens_on_Si": 0.08, "share_of_its_oxygens_on_Hf": 0.77}, "Zr": {"effective_coordination_number": 4.72, "oxygen_bond_angstrom": 2.056, "share_of_its_oxygens_on_Si": 0.28, "share_of_its_oxygens_on_Hf": 0.78}}, "Si_O_Si_bridges": 43, "oxygens_on_one_Si": 10, "O_O_bonds": 0}, "structure_from_the_learned_potentials": {"cell_angstrom": [10.5, 10.5, 29.0], "elements": "Si O O O O O O Si O Si O O Si O Si Si O O O O O O O Si O Si Si Si O Si O O Si O Si O O O Si Si O O O O O O Si Si O O O O O O Si Si O O O O O Si Si O O O O Si O Si O Si Hf O O Hf O O Hf Hf Hf O O Hf O O Hf O O O O O O Hf Hf O O Hf O O O O O O O O Hf O O Hf O O Hf Hf O O Hf O O O O O O Hf O Hf O O O Hf O O O Hf Hf Hf Hf O O O O O Hf Hf O B Zr O B O O Zr O O O Zr Zr B O B O O O O O O", "tags": "1110101010101110100110010101011000111110100101100001110011010011010000012111122211122211212122121112111211122212212212112221211112122121212122221111111111111111111111", "positions_angstrom": [[6.692, 3.792, 11.738], [0.314, 1.266, 12.367], [8.238, 6.016, 14.977], [4.388, 4.452, 6.203], [1.254, 9.99, 14.197], [7.135, 4.186, 6.136], [2.598, 2.652, 11.935], [8.097, 5.47, 6.511], [4.745, 1.175, 11.81], [2.338, 1.19, 5.947], [6.508, 1.237, 9.931], [5.652, 2.505, 7.58], [5.497, 7.427, 9.733], [6.808, 6.503, 10.054], [7.247, 4.787, 14.574], [0.326, 8.301, 8.572], [8.031, 8.022, 11.9], [5.387, 7.601, 8.181], [7.51, 8.94, 7.114], [7.138, 2.309, 12.212], [2.577, 8.135, 11.962], [2.685, 3.723, 7.915], [7.8, 0.941, 7.705], [0.647, 5.403, 11.763], [9.202, 10.196, 5.559], [6.34, 1.085, 11.542], [0.176, 9.542, 5.89], [2.523, 7.387, 10.541], [9.549, 5.746, 5.81], [1.051, 2.425, 11.461], [1.269, 5.781, 13.254], [5.148, 8.707, 5.919], [6.307, 1.23, 8.352], [0.181, 9.492, 7.504], [0.005, 0.474, 13.796], [5.085, 3.696, 11.33], [9.71, 8.264, 9.786], [4.045, 6.94, 10.192], [7.314, 5.189, 9.248], [5.132, 10.328, 6.175], [7.048, 4.773, 12.957], [1.743, 5.409, 5.975], [5.978, 4.854, 8.417], [0.306, 3.827, 11.753], [0.517, 6.892, 7.782], [3.619, 2.128, 9.6], [4.0, 2.462, 11.152], [0.481, 6.482, 6.208], [0.49, 7.967, 5.422], [2.345, 2.781, 5.49], [3.814, 0.568, 5.63], [5.944, 8.843, 10.372], [1.768, 8.323, 9.416], [7.935, 3.443, 15.227], [2.765, 4.144, 6.345], [6.256, 7.944, 6.85], [7.588, 4.111, 10.409], [5.475, 8.114, 12.73], [8.501, 5.274, 8.087], [6.925, 10.286, 12.259], [6.557, 0.323, 5.512], [7.849, 10.387, 6.443], [6.63, 8.771, 11.823], [0.017, 8.299, 12.473], [1.267, 0.123, 5.318], [1.085, 2.239, 9.813], [5.297, 0.058, 7.801], [2.272, 2.344, 8.66], [1.971, 1.234, 7.531], [5.749, 4.013, 7.026], [7.004, 6.656, 6.231], [9.516, 7.728, 11.349], [10.017, 2.286, 23.247], [7.405, 0.505, 19.954], [3.279, 5.308, 16.182], [9.894, 6.506, 19.963], [4.919, 7.438, 19.902], [3.619, 4.035, 23.674], [2.177, 7.533, 22.152], [4.768, 5.783, 23.24], [9.447, 6.552, 16.373], [5.602, 5.743, 17.637], [1.275, 7.476, 20.03], [10.015, 5.785, 23.256], [6.017, 5.784, 21.655], [6.059, 0.533, 23.621], [0.25, 2.344, 19.549], [8.826, 2.945, 18.441], [8.868, 7.536, 23.682], [0.682, 7.006, 15.466], [8.871, 0.542, 23.682], [7.736, 7.166, 20.067], [8.868, 4.034, 23.677], [4.766, 9.281, 23.246], [8.404, 9.77, 18.422], [0.767, 9.278, 21.67], [3.591, 8.241, 16.963], [6.506, 2.302, 19.389], [7.478, 4.211, 19.896], [0.81, 4.037, 23.62], [2.123, 3.057, 15.034], [1.714, 9.798, 17.392], [4.906, 3.761, 19.567], [3.295, 9.282, 21.858], [9.822, 8.303, 18.837], [9.734, 6.114, 11.392], [2.007, 1.405, 16.105], [8.546, 2.286, 21.858], [0.811, 0.535, 23.62], [7.432, 7.535, 22.148], [6.469, 9.234, 18.204], [3.619, 7.533, 23.672], [10.018, 9.285, 23.257], [6.075, 5.948, 19.541], [8.545, 9.287, 21.871], [3.291, 5.784, 21.857], [5.206, 9.399, 19.654], [0.774, 2.284, 21.664], [10.001, 0.352, 19.357], [3.236, 9.302, 19.019], [0.765, 5.788, 21.668], [3.298, 2.282, 21.863], [6.06, 4.04, 23.62], [3.42, 2.422, 19.408], [3.62, 0.531, 23.676], [1.039, 9.461, 19.412], [10.347, 4.492, 16.142], [1.946, 0.856, 20.004], [8.963, 5.559, 18.28], [7.433, 0.536, 22.154], [9.912, 4.32, 19.971], [8.544, 5.786, 21.867], [6.059, 7.53, 23.616], [4.669, 6.811, 16.193], [7.43, 4.037, 22.148], [1.596, 8.057, 13.66], [4.766, 2.284, 23.253], [3.77, 7.52, 14.322], [6.02, 2.29, 21.67], [4.942, 2.412, 15.041], [0.809, 7.536, 23.63], [6.02, 9.28, 21.663], [2.181, 4.033, 22.148], [2.182, 0.532, 22.149], [0.054, 1.534, 15.082], [5.043, 7.96, 13.995], [7.64, 9.747, 15.304], [4.858, 0.987, 19.6], [8.791, 4.252, 19.09], [6.25, 2.61, 17.506], [0.668, 2.145, 17.581], [1.565, 4.92, 15.164], [5.948, 8.06, 15.057], [1.728, 5.95, 10.682], [8.52, 8.371, 16.565], [4.873, 3.649, 16.531], [9.311, 2.577, 16.386], [4.879, 1.045, 15.225], [8.45, 0.531, 16.81], [2.898, 9.122, 17.684], [5.764, 5.071, 15.196], [1.933, 3.616, 19.975], [6.043, 0.332, 15.134], [9.046, 10.288, 13.999], [3.683, 0.473, 15.531], [3.316, 2.459, 17.425]]}, "structure_after_r2SCAN": {"cell_angstrom": [10.5, 10.5, 29.0], "elements": "Si O O O O O O Si O Si O O Si O Si Si O O O O O O O Si O Si Si Si O Si O O Si O Si O O O Si Si O O O O O O Si Si O O O O O O Si Si O O O O O Si Si O O O O Si O Si O Si Hf O O Hf O O Hf Hf Hf O O Hf O O Hf O O O O O O Hf Hf O O Hf O O O O O O O O Hf O O Hf O O Hf Hf O O Hf O O O O O O Hf O Hf O O O Hf O O O Hf Hf Hf Hf O O O O O Hf Hf O B Zr O B O O Zr O O O Zr Zr B O B O O O O O O", "tags": "1110101010101110100110010101011000111110100101100001110011010011010000012111122211122211212122121112111211122212212212112221211112122121212122221111111111111111111111", "positions_angstrom": [[6.649, 3.927, 11.681], [0.21, 1.572, 12.249], [8.198, 6.636, 14.617], [4.388, 4.452, 6.203], [1.232, 10.452, 14.076], [7.135, 4.186, 6.136], [2.602, 2.766, 11.894], [8.097, 5.47, 6.511], [4.747, 1.277, 11.839], [2.338, 1.19, 5.947], [6.509, 1.307, 9.94], [5.652, 2.505, 7.58], [5.556, 7.524, 9.73], [6.826, 6.546, 10.039], [7.206, 5.375, 14.334], [0.326, 8.301, 8.572], [8.039, 8.152, 11.873], [5.387, 7.601, 8.181], [7.51, 8.94, 7.114], [7.094, 2.472, 12.243], [2.574, 8.505, 11.827], [2.685, 3.723, 7.915], [7.8, 0.941, 7.705], [0.729, 5.671, 11.761], [9.202, 10.196, 5.559], [6.34, 1.226, 11.556], [0.176, 9.542, 5.89], [2.578, 7.609, 10.497], [9.549, 5.746, 5.81], [1.056, 2.666, 11.397], [1.331, 6.195, 13.206], [5.148, 8.707, 5.919], [6.307, 1.23, 8.352], [0.181, 9.492, 7.504], [-0.028, 0.921, 13.732], [5.063, 3.774, 11.23], [9.699, 8.333, 9.748], [4.102, 7.128, 10.249], [7.313, 5.224, 9.23], [5.132, 10.328, 6.175], [6.938, 5.068, 12.769], [1.743, 5.409, 5.975], [5.978, 4.854, 8.417], [0.425, 4.1, 11.756], [0.517, 6.892, 7.782], [3.6, 2.083, 9.598], [3.992, 2.524, 11.118], [0.481, 6.482, 6.208], [0.49, 7.967, 5.422], [2.345, 2.781, 5.49], [3.814, 0.568, 5.63], [6.074, 8.968, 10.26], [1.797, 8.431, 9.321], [7.917, 4.079, 15.052], [2.765, 4.144, 6.345], [6.256, 7.944, 6.85], [7.607, 4.148, 10.382], [5.479, 8.234, 12.581], [8.501, 5.274, 8.087], [6.929, 10.419, 12.274], [6.557, 0.323, 5.512], [7.849, 10.387, 6.443], [6.669, 8.923, 11.748], [-0.009, 8.644, 12.377], [1.267, 0.123, 5.318], [1.06, 2.418, 9.771], [5.297, 0.058, 7.801], [2.272, 2.344, 8.66], [1.971, 1.234, 7.531], [5.749, 4.013, 7.026], [7.004, 6.656, 6.231], [9.523, 7.911, 11.33], [10.045, 3.239, 22.999], [7.414, 1.393, 19.719], [3.31, 5.945, 16.142], [9.96, 7.415, 19.714], [4.983, 8.386, 19.638], [3.647, 4.988, 23.426], [2.204, 8.486, 21.904], [4.795, 6.736, 22.992], [9.36, 7.185, 16.065], [5.771, 6.653, 17.402], [1.367, 8.413, 19.804], [10.043, 6.738, 23.008], [6.045, 6.737, 21.407], [6.087, 1.486, 23.374], [0.269, 3.247, 19.314], [8.821, 3.809, 18.247], [8.895, 8.489, 23.435], [0.658, 7.61, 15.304], [8.898, 1.495, 23.434], [7.804, 8.148, 19.814], [8.896, 4.987, 23.43], [4.793, 10.234, 22.998], [8.421, 10.609, 18.284], [0.794, 10.231, 21.423], [3.447, 8.947, 16.778], [6.554, 3.23, 19.136], [7.518, 5.146, 19.668], [0.838, 4.99, 23.372], [2.114, 3.715, 14.859], [1.687, 10.633, 17.153], [4.957, 4.67, 19.276], [3.322, 10.235, 21.61], [9.888, 9.212, 18.657], [9.784, 6.319, 11.453], [1.994, 2.074, 15.952], [8.574, 3.239, 21.61], [0.838, 1.488, 23.372], [7.46, 8.488, 21.901], [6.468, 10.159, 17.912], [3.646, 8.486, 23.425], [10.045, 10.238, 23.01], [6.144, 6.901, 19.288], [8.573, 10.24, 21.623], [3.319, 6.737, 21.609], [5.241, 10.356, 19.386], [0.801, 3.237, 21.417], [10.014, 1.251, 19.17], [3.304, 10.28, 18.716], [0.793, 6.741, 21.421], [3.325, 3.235, 21.616], [6.087, 4.993, 23.373], [3.462, 3.334, 19.182], [3.647, 1.484, 23.429], [1.075, 10.378, 19.196], [10.264, 5.152, 15.977], [1.97, 1.779, 19.776], [8.983, 6.424, 18.051], [7.461, 1.489, 21.906], [9.949, 5.225, 19.738], [8.572, 6.739, 21.62], [6.086, 8.483, 23.368], [4.585, 7.534, 16.091], [7.458, 4.99, 21.901], [1.588, 8.548, 13.52], [4.793, 3.236, 23.005], [3.715, 8.033, 14.186], [6.047, 3.243, 21.422], [4.902, 3.061, 14.766], [0.837, 8.489, 23.382], [6.048, 10.232, 21.416], [2.209, 4.986, 21.9], [2.21, 1.485, 21.902], [0.059, 2.086, 14.925], [4.996, 8.401, 13.816], [7.533, 10.329, 15.184], [4.899, 1.921, 19.428], [8.822, 5.148, 18.861], [6.268, 3.392, 17.254], [0.67, 2.951, 17.372], [1.556, 5.538, 15.131], [5.851, 8.728, 14.876], [1.788, 6.179, 10.664], [8.466, 8.98, 16.409], [4.85, 4.32, 16.218], [9.282, 3.22, 16.196], [4.848, 1.698, 15.0], [8.463, 1.241, 16.635], [2.882, 9.954, 17.439], [5.75, 5.74, 14.987], [1.972, 4.542, 19.717], [6.017, 1.005, 14.922], [9.023, 10.744, 13.959], [3.659, 1.138, 15.357], [3.335, 3.162, 17.218]]}, "run_times": ["melt and quench of 2 cells with the learned potential PET-MAD, 64 runs (166 atoms): 2,030 to 6,661 s each on 4 vCPUs (AMD EPYC, Intel Xeon).", "r²SCAN relaxation, 127 runs (166 atoms): 93 to 760 s each on 16 vCPUs (AMD EPYC, Intel Xeon).", "HSE06 single point, 4 runs (166 atoms): 392 to 608 s each on 16 vCPUs (AMD EPYC)."]}